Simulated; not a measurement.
{"step": "BO* → B* + O*", "face": "Ru(0001)", "about": "Part of a network of reactions for the thermal atomic layer deposition of Ru on itself. The slab was cut from the crystal at rev-vdW-DF2's lattice (a = 2.711, c = 4.276 Å), and is 6.4 Å thick, with its lowest 50% of atoms held. In rev-vdW-DF2's tests of this slab with Cl, CO and an adatom, a finer k-mesh than the energies' moved an energy of adsorption by up to 0.01 eV (0.5%), a wider cell (where the site was the same) by 0.01 eV (0.6%), and more held layers by 0.07 eV (3.3%), where the percentages are of those energies' mean size.", "method": "Plane-wave PAW DFT in our DFT code. rev-vdW-DF2 made the structures and vibrations, from starts that learned potentials proposed, and r²SCAN+rVV10, optB88-vdW and RPBE are single points on those structures. optB88-vdW is close kin to rev-vdW-DF2, so their agreement shows little, and RPBE has no dispersion, so it binds large fragments too weakly. A star marks what is adsorbed. Each fragment is alone in its cell on a clean face, where a film that grows is crowded and rough. Energies are electronic, with no zero-point energy unless they say so. The slab is Ru64, with its lowest 32 atoms held, in a cell of 1.02 nm² by 22.5 Å, with a dipole correction. Its k-mesh is 2×2 shifted for structures and 3×3 shifted for energies, which are extrapolated from a Gaussian smearing of 0.2 eV. Each energy had a search for lower electronic states. rev-vdW-DF2's also tested for a magnet, and the other methods have spin only where it found one. Wavenumbers are with the slab held still, so by the reduced mass the stretch of a bond to one of its atoms is too low, by up to about half where that atom is much the lighter. Reactants and products are each at their lowest found, and apart, from runs that aren't among those timed here. Atoms count as bonded within 1.22 times the sum of their covalent radii plus 0.1 Å, and hollows of different stacking aren't told apart.", "search": "The learned potential PET-MAD began 18 scans and 40 guesses with the bonds half made, and refined the lowest, which it also tried at 24 other places. Another learned potential climbed from 32 copies of the lowest tops. DFT tried 4 of the lowest paths, and a lower one may exist. Moves between sites and conformers are taken to be faster than the step. One calculator jumped between all these structures, which is the likely cause of any warning on its trajectory's energy.", "known_errors": ["Against 15 barriers of small molecules on Ru, Rh, Ir and NiAl, derived from measurements (three are those of functionals that match molecular beams, one of them RPBE), the mean absolute error was 0.41 eV (46% of the mean size) in rev-vdW-DF2, 0.50 (55%) in r²SCAN+rVV10, 0.35 (39%) in optB88-vdW and 0.16 (18%) in RPBE. On average rev-vdW-DF2 put the 7 from the gas 0.56 eV (77%) too low, the 5 splittings on the surface 0.29 eV (31%) too low and the 3 recombinations 0.28 eV (22%) too high. In rev-vdW-DF2, 29 differences between them of over 0.2 eV (0.87 on average) were 58% off, and 86% had the right sign. So rev-vdW-DF2 missed our pass mark (0.2 eV and 25%, with differences under 50% off and 85% right in sign). RPBE met it. Trends between faces are barely tested. No measured case had a halogen, a precursor or a large ligand, or was on Mo or a silicide.", "No measured case had B, Si, P, a bare cluster or a C–C scission, and the error in an energy of formation grows with each atom.", "A random 162 steps were searched again on PET-MAD alone, about three times as hard and from another seed. In rev-vdW-DF2 its top was over 0.1 eV lower (about 14% of a typical barrier) in 24, and that much higher in 11. Only 10 of the lower ones were converged saddles that lead to the products, and those were at most 0.5 eV lower.", "As a test of the program alone, VASP made r²SCAN+rVV10 single points on the same structures for 1099 steps of smaller fragments without spin. Its barriers differed from our DFT code's by a mean 0.004 eV (0.6% of their mean size), and by at most 0.03."], "outcome": "The top is a saddle that was converged on DFT's forces, with a negative curvature along its mode. DFT relaxations from its two sides gave the structures before and after it. Those could stop at 0.05 eV/Å, so either may be a shelf and no true minimum.", "top_above_the_reactants_eV": {"rev-vdW-DF2": 1.89, "r²SCAN+rVV10": 1.99, "optB88-vdW": 1.95, "RPBE": 2.03, "range": "0.14 eV, 7% of their mean size (0.10 eV without RPBE)"}, "reaction_energy_eV": {"rev-vdW-DF2": 0.36, "r²SCAN+rVV10": 0.24, "optB88-vdW": 0.42, "RPBE": 0.58, "range": "0.34 eV, 85% of their mean size (0.18 eV without RPBE)", "signs": "agree"}, "rates": {"about": "By transition-state theory, at kT/h over the highest in free energy of the top and the two sides, with no tunnelling, diffusion or count of equivalent paths. Where two fragments meet, a constant is per site, and is to be multiplied by both coverages. The adsorbate's atoms vibrate harmonically on a rigid slab, with imaginary modes and those under 50 cm⁻¹ raised to that, which understates the entropy of what is loosely bound.", "°C": [200, 300, 400], "forward": {"rev-vdW-DF2_zero_point_change_to_the_top_eV": -0.04, "rev-vdW-DF2_prefactor_over_the_top_at_300_°C_per_s": "1.1e+12", "log10_rate_constant_per_s": {"rev-vdW-DF2": [-7.7, -4.2, -1.8], "r²SCAN+rVV10": [-8.8, -5.1, -2.6], "optB88-vdW": [-8.3, -4.7, -2.2], "RPBE": [-9.2, -5.5, -2.8], "range": [1.5, 1.3, 1.0], "range_without_RPBE": [1.1, 0.9, 0.8]}}, "backward": {"rev-vdW-DF2_zero_point_change_to_the_top_eV": -0.04, "rev-vdW-DF2_prefactor_over_the_top_at_300_°C_per_s": "1.2e+13", "log10_rate_constant_per_s": {"rev-vdW-DF2": [-2.8, 0.0, 2.0], "r²SCAN+rVV10": [-5.2, -2.0, 0.3], "optB88-vdW": [-2.8, 0.0, 2.0], "RPBE": [-2.0, 0.7, 2.6], "range": [3.2, 2.7, 2.3], "range_without_RPBE": [2.4, 2.0, 1.7]}}}, "in_rev-vdW-DF2": {"apart": {"BO*": "B to 3 Ru; O to 1 Ru", "B*": "B to 3 Ru", "O*": "O to 3 Ru"}, "along_the_path": {"before": {"eV_against_the_top_on_the_structures_mesh": -1.92, "parting_B1–O2_Å": 1.27, "bonded": "B to 3 Ru; O to 1 Ru"}, "top": {"eV_against_the_top_on_the_structures_mesh": 0.0, "parting_B1–O2_Å": 2.07, "bonded": "B to 3 Ru; O to 2 Ru"}, "after": {"eV_against_the_top_on_the_structures_mesh": -1.23, "parting_B1–O2_Å": 2.98, "bonded": "B to 3 Ru; O to 3 Ru"}}, "at_the_top": {"bonds_to_the_slab_Å": {"B1–Ru(s)": [2.01, 2.04, 2.06], "O2–Ru(s)": [1.98, 2.04]}, "bader_charge_e": -0.63, "bader_charges_e": {"B1": 0.18, "O2": -0.81}, "work_function_eV": {"clean": 5.3, "with_it": 5.5}, "d_band_centre_of_the_bonded_atoms_when_clean_eV": -1.46, "largest_move_of_a_slab_atom_Å": 0.14, "wavenumbers_cm-1": "389i 218 327 450 499 534", "structure_Å": "B1 0.00 0.00 1.23; O2 -0.75 -1.89 1.58; Ru(s) -1.49 -0.75 0.05; Ru(s) 1.43 -0.75 0.03; Ru(s) -0.05 1.71 0.08; Ru(s) -0.04 -3.02 0.11"}}, "run_times": ["a search for a fragment's poses with the learned potential PET-MAD (66 atoms): 116 s on 16 vCPUs (Intel Xeon).", "a search for a step's saddles with the learned potential PET-MAD (66 atoms): 349 s on 16 vCPUs (AMD EPYC).", "rev-vdW-DF2 search for a saddle and its ends in our DFT code, with the learned potential PET-MAD choosing the steps, 2 runs (66 atoms): 1,089 to 1,340 s each on 16 vCPUs (Intel Xeon).", "rev-vdW-DF2 relaxation of a slab in our DFT code (64 atoms): 29 s on 16 vCPUs (AMD EPYC).", "rev-vdW-DF2 single point on a slab in our DFT code, with a search for lower electronic states, 3 runs (64 to 66 atoms): 16 to 320 s each on 16 vCPUs (AMD EPYC, Intel Xeon).", "r²SCAN+rVV10 single point on a slab in our DFT code, with a search for lower electronic states, 2 runs (64 to 66 atoms): 120 to 130 s each on 16 vCPUs (AMD EPYC).", "optB88-vdW single point on a slab in our DFT code, with a search for lower electronic states, 2 runs (64 to 66 atoms): 32 to 104 s each on 16 vCPUs (AMD EPYC).", "RPBE single point on a slab in our DFT code, with a search for lower electronic states, 2 runs (64 to 66 atoms): 24 to 98 s each on 16 vCPUs (AMD EPYC, Intel Xeon).", "searches for saddles and their ends with a learned potential, and not DFT (66 atoms): 19 s on one shared H100.", "rev-vdW-DF2 force constants of an adsorbate by finite differences in our DFT code (66 atoms): 238 s on 16 vCPUs (Intel Xeon)."]}